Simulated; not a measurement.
{"formula": "Sr2HfO4", "space_group": "I4/mmm", "property": "point defect", "of": {"defect": "Ni on Hf's site"}, "method": {"name": "r²SCAN supercell at one k-point, searched from several starting structures in PBEsol, corrected for its size, and set against HSE06's band edges", "program": "VASP 6.6.1, with our DFT code for the band edges and the permittivity, and pydefect 0.10.1 for the correction", "known_error": "Twenty-nine levels of Ti to Cu, nearly all in tetrahedral semiconductors, were 0.2 eV from measured ones on average, but both in gaps of over 3.5 eV were 0.8 too high; formation energies were 0.5 eV off for Schottky and Frenkel pairs, nearly all in halides, and a like calculation of neutral oxygen vacancies was 0.8 eV off."}, "notes": ["Charges from 0 to −4 were calculated, in a supercell of 63 atoms whose images lie 10.8 Å apart. There, at one mean-value k-point, away from Γ, VASP relaxed 24 defect structures with PBEsol, and then, with r²SCAN, the best at each charge that the defect held. A relaxation stops, often at its first step in the second functional, once it is predicted to gain under 4 meV more in the first or 8 meV in the second, and that gain is counted. One that runs out of steps may have up to 50 meV left. The size correction (after Kumagai and Oba) uses a static permittivity of 16 to 92 by axis.", "Only the nearest neighbours are listed, so longer bonds may be left out.", "The remaining notes are on the crystal's structure and ground state.", "The gap in r²SCAN is typically 20 to 30% too narrow, by our tests."], "caution": "Some of these results are doubtful; see the notes after them.", "structure": {"cell": {"a": 4.09, "c": 12.745}, "sites": [["Sr", "4e", 0, 0, 0.3526], ["Hf", "2a", 0, 0, 0], ["O", "4c", 0, 0.5, 0], ["O", "4e", 0, 0, 0.1643]], "relaxed_in": "r²SCAN", "starting_structure": "a calculated one from the Materials Project"}, "values": {"stable_charges": null, "transition_levels": null}, "ground_state": {"method": "r²SCAN", "program": "our DFT code", "energy_above_hull_meV_per_atom": 25, "magnetic_order": "none"}, "notes_on_the_results": {"notes": ["The band edges are HSE06's, by our DFT code, 5.3 eV apart. Aligned by the mean electrostatic potential, HSE06's valence-band top lies 0.69 eV below r²SCAN's, and its conduction-band bottom 0.33 eV above r²SCAN's, whose gap is 4.25 eV with the supercell's settings. These values leave out spin–orbit coupling, which hardly changes the ground state's gap. Unless it is said below, a deep level stays put while those edges move, so its depth changes by that edge's shift.", "The defect's levels aren't settled, since the perfect crystal itself gains by the distortion that the defect sets off.", "What follows is what came out all the same, and none of it is settled. Started from the distortion around one of the defect's states, the perfect supercell falls by 0.10 eV in PBEsol, and each state's energy may hold a gain of that kind. As the Fermi level rises through the gap, the defect's charge goes from 0 to −1, then −2, then −4. (0/−1) lies 1.73 eV above the valence-band top and 3.54 eV below the conduction-band bottom. (−1/−2) lies 2.18 eV above the valence-band top and 3.09 eV below the conduction-band bottom. (−2/−4) lies 5.14 eV above the valence-band top and 0.13 eV below the conduction-band bottom. It takes more than one electron at once (negative U), and there the charge −3 lies 0.36 eV higher.", "At a charge of −2, with two unpaired electrons and 81% of the atoms' spin on one Ni, it has 6 O at 2.05 to 2.16 Å, where Hf had 6 O at 2.05 to 2.09 Å. At a charge of −1, with one unpaired electron and 74% of the atoms' spin on one Ni, it has 6 O at 1.96 to 2.04 Å, where Hf had 6 O at 2.05 to 2.09 Å. At a charge of 0, it has 6 O at 1.91 to 1.96 Å, where Hf had 6 O at 2.05 to 2.09 Å. At a charge of −4, it has 2 O at 1.88 Å, where Hf had 6 O at 2.05 to 2.09 Å (of which 4 O are now 2.57 to 3.90 Å away), and lies 1.6 Å off the site, and one O atom has moved 1.2 Å off its site.", "Formation energy, not settled: −0.53 eV with the Fermi level in mid-gap (0.84 eV at the valence-band top and −6.04 eV at the conduction-band bottom), under the conditions of growth that favour the defect most, with chemical potentials, counted from the elements at 0 K, of −1.62 eV for Ni and −10.11 eV for Hf, in equilibrium with O₂ gas at 1000 K and 1 bar, solid SrO from the Materials Project, solid SrHfO₃ from the Materials Project and solid Sr₉Ni₇O₂₁ from the Materials Project. Where the energy is below zero, the defect would form until it had moved the Fermi level. These energies put the crystal 25 meV per atom above its competing phases of other formulas, which is within the functional's error, so it is taken as level with them, which narrows the chemical potentials' range or fixes them.", "At a charge of −1 the defect can capture an electron from the conduction-band bottom, which frees 3.09 eV. Its luminescence isn't settled, since its levels aren't, so these numbers are only for information. The atoms then move, by 2.4 amu^½ Å in mass-weighted distance, and give 1.14 eV to phonons, so the emission peaks at 1.95 eV. Of that relaxation, 0.41 eV is the correction for the cell's size, mostly for the ions' polarisation beyond it. The motion and its forces are only those within the cell. By the forces that set off that motion, the phonons' mean energy is 67 meV, and so the Huang–Rhys factor is 17. That makes the band 0.65 eV wide at half its height in the cold, and 0.70 eV at 300 K. The two states' parabolas cross 0.84 eV up, which is the classical barrier to capture without light. Any error in HSE06's gap passes into these energies.", "At a charge of −4 at least one starting structure didn't settle, or rearranged the whole cell, and is left out. Where Ni has a partly filled d or f shell, its levels are less sure, since r²SCAN misplaces such a shell. No run was made at a positive charge, since the search stops where PBEsol shows no level of the defect's own for more holes, so such a state isn't ruled out. That near the conduction-band bottom, and at so high a charge, (−2/−4) may not lie in the gap at all, given the error of the correction for the cell's size.", "The remaining notes are on the crystal's structure and ground state.", "Another structure of this formula, one from the Materials Project in space group P4_2/ncm, lies 13 meV per atom below the crystal."]}, "run_times": {"this_property": ["Our DFT code, r²SCAN single point (7 atoms, 100 k-points): 8 s on 4 vCPUs (AMD EPYC).", "Our DFT code, HSE06 single point with band energies (7 atoms, 75 k-points, bands at 3 k-points): 24 s on 16 vCPUs (AMD EPYC).", "Our DFT code, r²SCAN single point with band energies (7 atoms, 243 k-points, bands at 4 k-points): 8 s on 4 vCPUs (AMD EPYC).", "Our DFT code, r²SCAN DFPT Γ-point phonons, permittivity and Born charges with their ground state (7 atoms, 100 k-points, further k-points of its own for the field's response): 38 s on 4 vCPUs (AMD EPYC).", "pydefect, finite-size charge corrections, 28 runs: 2 to 3 s each on 4 vCPUs (AMD EPYC), summing to 66 s.", "Its runs, timed or not, include those on the perfect crystal, and any on an element, but not those behind its hull of competing phases."]}}